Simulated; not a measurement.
{"formula": "PbFe12O19", "space_group": "P6_3/mmc", "property": "a calculation that gave no result", "of": "relaxed structure and ground state", "method": {"name": "optB88-vdW", "program": "VASP 6.6.1", "in_general": "The crystal is relaxed with density functional theory in VASP, a plane-wave PAW code, using optB88-vdW, a nonlocal van der Waals functional, with spin. DFT starts from a learned potential's guess (PET-MAD or PET-OMat) where that lies near the starting structure, and from the starting structure too where the guess goes far. A few collinear magnetic orders are tried wherever a moment survives, and the relaxation keeps the starting symmetry unless such an order lowers it. All this is at 0 K, for perfectly ordered crystals, without zero-point energy, spin–orbit coupling or a Hubbard U. VASP gives the energies, forces and stresses, and our own optimiser moves the atoms and the cell, with the stress corrected for the finite cutoff."}, "notes": ["Its times may leave out other runs that it had begun."], "structure": {"relaxed_in": null, "starting_structure": "a calculated one from the Materials Project", "before_relaxation": {"space_group": "P6_3/mmc", "cell": {"a": 5.966, "c": 23.222}, "sites": [["Pb", "2c", "1/3", "2/3", 0.25], ["Fe", "2a", 0, 0, 0], ["Fe", "2b", 0, 0, 0.25], ["Fe", "4f", "1/3", "2/3", 0.5269], ["Fe", "4f", "1/3", "2/3", 0.6909], ["Fe", "12k", 0.1678, 0.3356, 0.1085], ["O", "4e", 0, 0, 0.1522], ["O", "4f", "1/3", "2/3", 0.0562], ["O", "6h", 0.8174, 0.6348, 0.25], ["O", "12k", 0.1518, 0.3036, 0.5505], ["O", "12k", 0.4976, 0.9952, 0.1498]]}}, "notes_on_the_results": {"notes": ["It was stopped before it finished."]}, "run_times": {"this_calculation": ["The learned potential PET-OMat, first guess at the structure, which DFT may not use (64 atoms): 9 s on 4 vCPUs (Intel Xeon).", "VASP, optB88-vdW single point (64 atoms, 9 k-points, spin-polarised, light settings): 43 min on 32 vCPUs (AMD EPYC).", "The learned potential PET-OMat, finite-difference Hessian to precondition DFT's relaxation (64 atoms): 14 s on 4 vCPUs (Intel Xeon).", "VASP, optB88-vdW relaxation, unfinished (64 atoms, 50 k-points, spin-polarised): 10 h on 32 vCPUs (AMD EPYC).", "Together these used 343 vCPU-hours."]}}